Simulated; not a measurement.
{"formula": "Y3Cu3Sb4", "space_group": "I-43d", "property": "point defect", "of": {"defect": "interstitial Y"}, "method": {"name": "r²SCAN supercell at one k-point, searched from several starting structures in PBEsol, corrected for its size, and set against HSE06's band edges", "program": "VASP 6.6.1, with our DFT code for the band edges and the permittivity, and pydefect 0.10.1 for the correction"}, "notes": ["Charges from +3 to −1 were calculated, in a supercell of 60 atoms whose images lie 9.6 Å apart. There, at one mean-value k-point, away from Γ, VASP relaxed 16 defect structures with PBEsol, and then, with r²SCAN, the best at each charge that the defect held. A relaxation stops, often at its first step in the second functional, once it is predicted to gain under 4 meV more in the first or 8 meV in the second, and that gain is counted. One that runs out of steps may have up to 50 meV left. The size correction (after Kumagai and Oba) uses a static permittivity of 28, from our DFT code's perturbation theory with r²SCAN. That functional gives this crystal a direct gap of only 0.48 eV, so the permittivity is a rough one, from a coarse k-mesh that avoids the points of high symmetry."], "caution": "Some of these results are doubtful; see the notes after them.", "values": {"host_band_gap_eV": 0.63, "stable_charges": null, "transition_levels": [{"charges": "+3/+2", "above_valence_band_eV": 0.41, "below_conduction_band_eV": 0.21}, {"charges": "+2/+1", "above_valence_band_eV": null, "below_conduction_band_eV": null}], "formation_energy_with_fermi_level_at_valence_band_top_eV": {"+3": 4.78, "+2": 5.19, "+1": null}, "formation_energy_with_fermi_level_in_mid_gap_eV": 5.72, "growth_for_these_energies": {"favours_the_defect": "most", "chemical_potentials_from_elements_at_0_K_eV": {"Y": -2.8}, "in_equilibrium_with": ["the phases into which the crystal would decompose, in its place", "elemental Cu", "solid YSb from the Materials Project", "solid YCuSb₂ from the Materials Project"]}, "unpaired_electrons": {"+3": 2, "+2": null}, "capture_of_a_carrier": {"charge_before": 2, "captures": "hole", "zero_phonon_line_eV": 0.41, "relaxation_energy_eV": 0.05, "mean_phonon_energy_meV": null, "huang_rhys_factor": null, "classical_barrier_to_nonradiative_capture_eV": null, "emission_peak_if_radiative_eV": 0.36, "emission_width_at_300_K_eV": 0.12}}, "structure": {"cell": {"a": 9.569}, "sites": [["Y", "12a", 0.375, 0, 0.25], ["Cu", "12b", 0.875, 0, 0.25], ["Sb", "16c", 0.0782, 0.0782, 0.0782]], "relaxed_in": "r²SCAN", "starting_structure": "a calculated one from the Materials Project"}, "ground_state": {"method": "r²SCAN", "program": "our DFT code", "energy_above_hull_meV_per_atom": 8, "magnetic_order": "none"}, "notes_on_the_results": {"notes": ["Aligned by the mean electrostatic potential, HSE06's valence-band top lies 0.18 eV below r²SCAN's, and its conduction-band bottom 0.02 eV above r²SCAN's, whose gap is 0.44 eV with the supercell's settings. These values leave out spin–orbit coupling, which narrows the ground state's gap by 0.09 eV. Unless it is said below, a deep level stays put while those edges move, so its depth changes by that edge's shift.", "The level (+2/+1) isn't given: a further electron may well be held like the one before it, but this method can't show how deeply. It isn't known whether the defect can turn negative.", "At a charge of +3, with two unpaired electrons and 61% of the atoms' spin on three Y, it has 5 Sb at 2.79 to 3.35 Å, 5 Cu at 3.05 to 3.36 Å and 3 Y at 3.20 to 3.25 Å, and one Sb atom has moved 1.7 Å away from it. At a charge of +2, with three unpaired electrons and 31% of the atoms' spin on one Y, it has 5 Sb at 2.80 to 3.35 Å, 5 Cu at 3.05 to 3.35 Å and 3 Y at 3.21 Å, and one Sb atom has moved 1.7 Å away from it.", "These energies put the crystal 8 meV per atom above its competing phases of other formulas, which is within the functional's error, so it is taken as level with them, which narrows the chemical potentials' range or fixes them. From its element at 0 K, whatever else that would form, it costs 2.80 eV less.", "At a charge of +2 the defect can capture a hole from the valence-band top, which frees 0.41 eV. The atoms then move, by 1.2 amu^½ Å in mass-weighted distance, and give 0.05 eV to phonons, so the emission peaks at 0.36 eV. They relax too little within the cell for the phonons' energy to be told from noise, but by a classical estimate the band is 0.12 eV wide at half its height at 300 K. As it came, that energy is 18 meV, for a Huang–Rhys factor of 2.9, which is only for information. The two states' parabolas cross 0.61 eV up, which is the classical barrier to capture without light. Any error in HSE06's gap passes into these energies. With so little relaxation the barrier can't be told from noise either. In our tests in GaN, this method's emission peaks were 0.15 to 0.9 eV too low.", "The spin isn't settled, since with one unpaired electron the charge of +2 lies only about 0.04 eV higher than with three.", "These further numbers aren't settled. By r²SCAN's own states, at +3, +2, +1, 0 and −1, (+2/+1) lies 0.08 eV inside the conduction band, and (+1/0) lies 0.28 eV inside the conduction band. A carrier in a wide orbital is counted from its band edge there, and moves with it from r²SCAN to HSE06. The energy of so spread an electron depends on the cell. At its one k-point, the perfect crystal's lowest empty level lies 0.45 eV above the conduction-band bottom.", "A separate search, for the crystal's doping limits, found this defect lower, with a formation energy at the valence-band top of 4.52 eV at a charge of +4. So which charges are stable isn't settled, nor is any level or energy that this undercuts. Whether a charge more negative than +1 is stable isn't known, since that turns on an energy that this method can't give.", "These numbers aren't settled, and are only for information. The charges that came out stable are +3, +2, +1 and 0. With the Fermi level at the valence-band top, the formation energy came out at 5.80 eV or less at a charge of +1, 6.42 eV or less at 0 and 7.83 eV at −1. A bound isn't a run's energy, but that of the next charge with a weakly bound carrier added.", "Each charge's spin was chosen at a k-point that splits degenerate levels, and in PBEsol unless another came close there, so a higher one may be the true one. Only its likeliest places were calculated, so a lower one may have been missed. Only the nearest neighbours are listed, so longer bonds may be left out. Where Y has a partly filled d shell, its levels are less sure, since r²SCAN misplaces such a shell.", "The remaining notes are on the crystal's structure and ground state.", "In r²SCAN, a gap as narrow as this crystal's is often half the real one, or less."], "on_the_method": {"known_error": "This sort of defect wasn't checked systematically, but donors' levels deeper than 0.1 eV were 0.4 eV from measured ones on average, and anion vacancies' 0.6 eV; formation energies were 0.5 eV off for Schottky and Frenkel pairs, nearly all in halides, and a like calculation of neutral oxygen vacancies was 0.8 eV off."}}, "run_times": {"this_property": ["Our DFT code, r²SCAN single point (20 atoms, 3×3×3 k-mesh): 8 s on 4 vCPUs (Intel Xeon 6975P-C).", "Our DFT code, HSE06 single point with band energies (20 atoms, 32 k-points, bands at 1 k-point): 2.5 min on 16 vCPUs (AMD EPYC).", "Our DFT code, r²SCAN single point with band energies (20 atoms, 4×4×4 k-mesh, bands at 4 k-points): 22 s on 4 vCPUs (AMD EPYC).", "Our DFT code, r²SCAN DFPT permittivity and Born charges with their ground state (20 atoms, 3×3×3 k-mesh): 4.9 min on 16 vCPUs (AMD EPYC).", "Our DFT code, r²SCAN DFPT Γ-point phonons with their ground state (20 atoms, 3×3×3 k-mesh): 21 min on 16 vCPUs (AMD EPYC).", "pydefect, finite-size charge corrections, 21 runs: 2 to 3 s each on 4 vCPUs, summing to 48 s.", "Its runs, timed or not, include those on the perfect crystal, and any on an element, but not those behind its hull of competing phases."]}}